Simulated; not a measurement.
{"formula": "Rb2PbO2", "space_group": "P-1", "property": "refractive index and optical absorption", "method": {"name": "r²SCAN+rVV10 by independent particles, moved to HSE06's gap, without excitons, local fields, phonons or spin–orbit coupling", "program": "dft", "known_error": "In our tests on 54 crystals with direct gaps over 1.2 eV, it missed the refractive index measured below the gap by 3% on average, while Abbe numbers were about a quarter too high, and absorption near the edge was often only half the measured."}, "notes": ["If p, d or f levels of Pb form a band edge, spin–orbit coupling mixes them, which can brighten a weak or forbidden transition, though not one that parity forbids, and can shrink the spread between polarisations.", "The onsets share the error of HSE06's gap. In our tests on 150 semiconductors to which it gave 1 to 4 eV, HSE06 missed the measured gap by 0.3 eV on average, and was up to about 1 eV too narrow in ionic ones.", "Coordinates of k are in the reciprocal axes of the conventional cell.", "The remaining notes are on the crystal's structure and ground state.", "The gap in r²SCAN+rVV10 is typically 20 to 30% too narrow, by our tests."], "caution": "The crystal's structure or ground state is in some doubt; see the notes after the results.", "values": {"refractive_index_at_long_wavelengths": 1.95, "electronic_permittivity": 3.79, "refractive_index_at_589_nm": 2.05, "refractive_index_at_589_nm_by_polarisation": {"at 34° from b": 2.01, "at 50° from c": 2.03, "at 28° from a": 2.1}, "birefringence_at_long_wavelengths": 0.07, "birefringence_at_589_nm": 0.09, "abbe_number": null, "onset_of_direct_absorption_at_1_per_μm_eV": 3.17, "onset_above_band_gap_eV": 0.46, "onset_of_direct_absorption_at_10_per_μm_eV": 3.49, "direct_absorption_at_589_nm_per_μm": 0, "efficiency_of_an_ideal_solar_cell_0.5_μm_thick_by_direct_absorption_percent": 3.1}, "structure": {"cell": {"a": 7.516, "b": 7.693, "c": 10.283, "alpha": 84.52, "beta": 70.19, "gamma": 60.93}, "sites": [["Rb", "2i", 0.0671, 0.4479, 0.1738], ["Rb", "2i", 0.0682, 0.9398, 0.183], ["Rb", "2i", 0.2415, 0.2605, 0.496], ["Rb", "2i", 0.3897, 0.5725, 0.8655], ["Pb", "2i", 0.3043, 0.7103, 0.4707], ["Pb", "2i", 0.4051, 0.057, 0.8688], ["O", "2i", 0.0703, 0.2127, 0.9773], ["O", "2i", 0.1985, 0.594, 0.3519], ["O", "2i", 0.3399, 0.4868, 0.6272], ["O", "2i", 0.4953, 0.8067, 0.0089]], "relaxed_in": "r²SCAN+rVV10", "starting_structure": "a calculated one from the Materials Project"}, "ground_state": {"method": "r²SCAN+rVV10", "program": "dft", "energy_above_hull_meV_per_atom": 0, "magnetic_order": "none"}, "notes_on_the_results": {"notes": ["Every transition is moved up by 0.58 eV, which makes the least direct gap 2.70 eV, as in HSE06. That is also its band gap.", "The transition across r²SCAN+rVV10's least direct gap, at the zone-boundary point k = (0.5, 0.5, 0.5), is forbidden or nearly so: its Kane energy 2|p|²/m is under 0.01 eV. The first transition at that point whose mean Kane energy is 1 eV or more lies 1.54 eV higher.", "Direct absorption that is under 1 per μm, but can still matter in a thick piece, begins at the least direct gap of 2.70 eV.", "Some polarisation reaches 1 per μm at 3.10 eV, and at 3.37 eV all of them do, a spread of 0.27 eV. The first polarisation lies at 47° from c and the last at 40° from c, 84° apart.", "Up to 10 eV, the mean ε₂, smoothed, has peaks of 3.6 at 4.2 eV and 4.0 at 5.8 eV.", "The mean index rises by 0.0899 from 656 to 486 nm, for an Abbe number of 11.6, which doesn't count, since the crystal absorbs at or near those wavelengths.", "Sunlight (AM1.5G) offers 4.0 mA/cm² above the band gap of 2.70 eV, of which a film 500 nm thick on a mirror, with no reflection at its front, absorbs 1.4. With only the radiative loss of a perfect absorber with that gap, a film's efficiency would be 3.1%.", "The remaining notes are on the crystal's structure and ground state.", "Learned potentials relaxed some other structures of this formula and put them higher, and DFT didn't calculate them, so one may still be lower."]}, "run_times": {"this_property": ["HSE06 single point with band energies (20 atoms, 18 k-points, bands at 6 k-points): 34 s on 16 vCPUs (AMD EPYC).", "r²SCAN+rVV10 single point with independent-particle optics, 2 runs (20 atoms, 48 k-points): 23 s (1 k-point for the optics, 35 empty bands) and 5.0 min (90 empty bands) on 16 vCPUs (AMD EPYC).", "Together these used 94 vCPU-minutes."]}}